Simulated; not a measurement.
{"formula": "Zr2CrPd", "space_group": "P4/mmm", "property": "orbital make-up of the electronic states", "method": {"name": "r²SCAN, with Löwdin's projections of the states", "program": "our DFT code", "known_error": "In our tests on 61 crystals, our DFT code and VASP agreed within 0.05 eV on a centre and 1 point on a share nine times in ten, but another choice of orbitals often changes a share by 10 to 60% of itself, and typically moves a centre by 0.1 eV, or by 0.3 for an early metal's d and 0.7 for a metal's p."}, "notes": ["Our DFT code projects the states on free atoms' orbitals, made orthogonal by Löwdin's method, and our own script averages over energy, so counts and shares are approximate.", "A shell's centre is the mean energy of the middle 80% of its filled states, over all its element's atoms, and its marks are the means around their 10% and 90% points. Its count includes its share of the bonds, so a formally empty shell has one too.", "Energies are from the Fermi level, and states are counted down to −12 eV, or −17 for Zr 4d and Cr 3d. A shell may have gaps between its marks, so its centre is a mean and needn't be a level. Weight in a distant band can pull a mark far out, and the centre too.", "Densities of states are of both spins, and are converged to about 5%, except beside narrow peaks and in dips. Those at the Fermi level are averaged over about 0.1 eV, so beside a steep edge they take in its tail.", "The rest of the states lies in shells that aren't named, such as most elements' outer s, or in no orbital, as between the atoms. Most metals' empty p shells aren't projected on, so their neighbours' counts and shares take in part of that weight.", "The remaining notes are on the crystal's structure and ground state.", "r²SCAN puts the magnetic metals Cr, Fe and Co too low in energy beside many of their compounds, so one that has been made can seem unstable, most of all where that element is among its competing phases.", "r²SCAN can give a metal moments that are too large, or that the real one lacks, and can choose the wrong order."], "values": {"filled_shells": {"Zr 4d": {"electrons_per_atom": 3.0, "centre_eV": -2.19, "lower_mark_eV": -4.4, "upper_mark_eV": -0.5}, "Cr 3d": {"electrons_per_atom": 5.1, "centre_eV": -1.89, "lower_mark_eV": -3.0, "upper_mark_eV": -0.7}, "Pd 4d": {"electrons_per_atom": 9.2, "centre_eV": -3.84, "lower_mark_eV": -4.7, "upper_mark_eV": -2.2}}, "states_at_the_fermi_level_per_eV_per_atom": 0.7, "mean_states_per_eV_per_atom_in_ranges_from_the_fermi_level": {"−1.5 to 0 eV": 0.79, "−0.3 to 0 eV": 0.66, "0 to 0.3 eV": 0.81, "0 to 1.5 eV": 1.09}, "shares_at_the_fermi_level_percent": {"Zr 4d": 52, "Cr 3d": 22, "Pd 4d": 8, "the rest": 18}, "states_at_the_fermi_level_per_eV_per_atom_of_its_element": {"Zr 4d": 0.72, "Cr 3d": 0.62, "Pd 4d": 0.22}}, "structure": {"cell": {"a": 3.232, "c": 6.952}, "sites": [["Zr", "2g", 0, 0, 0.2431], ["Cr", "1c", 0.5, 0.5, 0], ["Pd", "1d", 0.5, 0.5, 0.5]], "relaxed_in": "r²SCAN", "starting_structure": "a calculated one from the Alexandria database"}, "ground_state": {"method": "r²SCAN", "program": "our DFT code", "energy_above_hull_meV_per_atom": 118, "magnetic_order": "ferromagnetic"}, "notes_on_the_results": {"notes": ["Within 1.5 eV of the Fermi level the density of states, per eV and atom and averaged over about 0.1 eV, is highest (1.41) at the lower end of that range. Within 1.5 eV of the Fermi level it is lowest (0.64) at −0.15 eV."]}, "run_times": {"this_property": ["Our DFT code, r²SCAN single point with density of states (4 atoms, 605 k-points, 4,000-point k-mesh for the density of states, spin-polarised): 39 s on 4 vCPUs (AMD EPYC)."]}}